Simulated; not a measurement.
{"material": "amorphous GeZnO₃ on 4H-SiC", "family": "amorphous insulators on GaN and silicon carbide", "design": {"channel": "4H-SiC", "host": "Ge", "guest": "Zn", "share": 0.5, "nitrogen": 0}, "what": "one cell of amorphous GeZnO₃", "formula": "Zn25Ge25O75", "method": "Quenched from the melt with the learned potential PET-MAD, which also gave the vibrations, and relaxed with its cell in r²SCAN (our DFT code). The gap with vibrations is from one snapshot, so its difference from the gap at rest is noisy. A gap is at Γ. It passes over one filled level for every 20 anions, and up to as many empty ones that are spread over fewer than ten atoms. The optical permittivity is from r²SCAN in VASP.", "check_against_measurements": {"summary": "Barriers for holes were compared with 18 photoemission values from three groups, mostly of simple oxides on GaN. A change of insulator within one group's values was 0.63 eV off, against 1.03 eV for predicting no change, but among the metal oxides alone it was hardly better than predicting no change. Barriers for electrons failed the same check (1.6 eV off, no better than no change), and oxynitrides, the interface's own dipole and the other properties are unchecked.", "properties": {"barrier for holes": {"bar": "missed, with an error in a change of 0.63 eV, where 0.5 was allowed and predicting no change gives 1.03", "least_change_taken_as_resolved": "0.65 eV"}}, "failed": {"barrier for electrons": "an error in a change of 1.63 eV, against a bar of 0.50 and 1.60 for predicting no change"}}, "known_limit": "Against 12 measured cases on GaN and SiC, ten of this method's conduction edges were within about 0.8 eV, as often high as low. MgO's was about 3 eV too low, and that of an oxide of Al and Ti 1.5 eV too high. So a change in the barrier for electrons between insulators was no better than predicting none.", "caveats": ["By our own rule, a cell is partly crystallised if its cations' strongest Bragg peak is over half a perfect crystal's. Glassy ones have 0.15 to 0.4 of it, and some lie between.", "The hybrid's gaps of these glasses can miss those of real films by about 2 eV either way. Silica's is 9.9 eV against a measured 8.9 (Afanas'ev and Stesmans, 2000), and MgO's barriers on GaN are 2.3 eV for holes and 0.1 for electrons, against a measured 1.2 and 2.8 (Supardan and colleagues, 2019)."], "quench_ps": 15.3, "partly_crystallised": false, "density_g_cm3": 4.233, "optical_permittivity_zz": 2.975, "gap_ev": {"r2scan": 2.666, "hse06": 3.921, "dielectric_dependent_pbe0": 5.557, "dielectric_dependent_pbe0_with_vibrations": 5.425}, "cations": {"Ge": {"anions_around": 4.12, "median_bond_angstrom": 1.761}, "Zn": {"anions_around": 4.08, "median_bond_angstrom": 1.968}}, "largest_force_left_ev_angstrom": 0.052, "structure_from_learned_potential": {"lattice_angstrom": [[12.223, 0.0, 0.0], [0.0, 12.223, 0.0], [0.0, 0.0, 12.223]], "sites_fractional": [["O", 0.0421, 0.5117, 0.3491], ["O", 0.4935, 0.0955, 0.8166], ["O", 0.2648, 0.4554, 0.9111], ["O", 0.1573, 0.7088, 0.0037], ["Ge", 0.4354, 0.0194, 0.7069], ["O", 0.3881, 0.0986, 0.0167], ["Ge", 0.5234, 0.3519, 0.6822], ["O", 0.0167, 0.7116, 0.447], ["Ge", 0.2727, 0.035, 0.076], ["O", 0.761, 0.8361, 0.8339], ["O", 0.3483, 0.9408, 0.7903], ["O", 0.2418, 0.4618, 0.6557], ["Zn", 0.6989, 0.8393, 0.9866], ["O", 0.7095, 0.0469, 0.7924], ["Ge", 0.8763, 0.9908, 0.0685], ["O", 0.0152, 0.4605, 0.5746], ["Ge", 0.9501, 0.4386, 0.4469], ["Ge", 0.0206, 0.7388, 0.5879], ["Ge", 0.6266, 0.156, 0.8164], ["Ge", 0.3232, 0.7626, 0.4832], ["Zn", 0.2087, 0.4052, 0.0554], ["Zn", 0.1561, 0.3482, 0.8389], ["Zn", 0.1075, 0.3665, 0.2851], ["Zn", 0.4779, 0.7168, 0.972], ["O", 0.0834, 0.322, 0.9841], ["Ge", 0.6142, 0.0016, 0.3814], ["Zn", 0.0404, 0.1931, 0.0624], ["O", 0.8289, 0.5128, 0.482], ["Ge", 0.1148, 0.6377, 0.3717], ["O", 0.9211, 0.6561, 0.8943], ["O", 0.7089, 0.0287, 0.2766], ["Ge", 0.8656, 0.2671, 0.2572], ["O", 0.6265, 0.2078, 0.9509], ["O", 0.8908, 0.1348, 0.063], ["Zn", 0.5005, 0.2378, 0.4489], ["O", 0.5763, 0.8647, 0.3589], ["Zn", 0.649, 0.5929, 0.1369], ["Ge", 0.2354, 0.1592, 0.6682], ["O", 0.5057, 0.0882, 0.3835], ["O", 0.3012, 0.7864, 0.6231], ["O", 0.4942, 0.5542, 0.8785], ["O", 0.1313, 0.1039, 0.3695], ["Zn", 0.8456, 0.9753, 0.8225], ["Zn", 0.8425, 0.7217, 0.7729], ["O", 0.667, 0.6419, 0.4087], ["O", 0.2382, 0.6498, 0.4427], ["O", 0.7345, 0.685, 0.0396], ["O", 0.9161, 0.9447, 0.1993], ["O", 0.3024, 0.0393, 0.2145], ["O", 0.4362, 0.3432, 0.7954], ["O", 0.6992, 0.8035, 0.5441], ["Ge", 0.242, 0.8044, 0.9333], ["Zn", 0.2903, 0.3859, 0.5315], ["O", 0.6248, 0.2527, 0.7079], ["O", 0.1405, 0.0683, 0.0321], ["O", 0.5481, 0.8551, 0.9286], ["O", 0.4598, 0.7111, 0.4882], ["O", 0.1608, 0.037, 0.6488], ["O", 0.5357, 0.2194, 0.1719], ["Zn", 0.7176, 0.1523, 0.0697], ["O", 0.618, 0.3247, 0.3808], ["Zn", 0.4296, 0.517, 0.1308], ["Ge", 0.8065, 0.5928, 0.9535], ["Zn", 0.4805, 0.2318, 0.0201], ["O", 0.0668, 0.477, 0.7998], ["Zn", 0.4259, 0.1297, 0.251], ["O", 0.739, 0.2617, 0.1872], ["O", 0.2737, 0.5425, 0.1394], ["Ge", 0.0072, 0.0115, 0.6441], ["O", 0.3041, 0.8734, 0.4017], ["O", 0.1238, 0.6957, 0.2404], ["O", 0.5234, 0.9204, 0.6578], ["O", 0.5598, 0.7117, 0.7302], ["O", 0.3664, 0.2344, 0.3569], ["O", 0.1054, 0.6575, 0.6677], ["O", 0.033, 0.3088, 0.4169], ["Zn", 0.9611, 0.4067, 0.0468], ["O", 0.191, 0.2412, 0.557], ["Ge", 0.7785, 0.9277, 0.5345], ["Ge", 0.8492, 0.0106, 0.3069], ["Ge", 0.1112, 0.5115, 0.6669], ["Zn", 0.6245, 0.8725, 0.7686], ["O", 0.8638, 0.9203, 0.4175], ["O", 0.898, 0.1439, 0.3247], ["O", 0.3673, 0.1133, 0.6239], ["Ge", 0.4046, 0.4389, 0.8959], ["Zn", 0.4457, 0.9736, 0.9321], ["O", 0.5073, 0.6456, 0.1035], ["Ge", 0.0829, 0.185, 0.4719], ["O", 0.6627, 0.4665, 0.222], ["O", 0.4551, 0.4139, 0.2476], ["Ge", 0.1611, 0.6247, 0.1227], ["O", 0.9829, 0.3086, 0.1813], ["O", 0.682, 0.0284, 0.5062], ["O", 0.9387, 0.9255, 0.9613], ["Ge", 0.5897, 0.7545, 0.4487], ["Zn", 0.7082, 0.4683, 0.3835], ["O", 0.4464, 0.3313, 0.5646], ["Ge", 0.6002, 0.334, 0.2378], ["O", 0.2179, 0.2153, 0.7936], ["O", 0.7333, 0.9827, 0.0497], ["Zn", 0.7934, 0.6594, 0.5094], ["O", 0.8506, 0.3743, 0.3505], ["O", 0.1483, 0.8632, 0.8452], ["Zn", 0.236, 0.9977, 0.3573], ["O", 0.0625, 0.8732, 0.6122], ["Zn", 0.0736, 0.9914, 0.9047], ["O", 0.0672, 0.531, 0.0663], ["O", 0.9819, 0.1201, 0.5521], ["O", 0.4439, 0.3865, 0.0229], ["Ge", 0.5928, 0.5821, 0.7749], ["O", 0.9867, 0.0428, 0.7824], ["O", 0.3017, 0.8982, 0.0271], ["Zn", 0.4152, 0.7758, 0.7299], ["Ge", 0.331, 0.3542, 0.291], ["O", 0.349, 0.7302, 0.8768], ["O", 0.7283, 0.5884, 0.8256], ["O", 0.8638, 0.9516, 0.6436], ["Zn", 0.2104, 0.8909, 0.6986], ["O", 0.8854, 0.714, 0.6258], ["O", 0.8247, 0.4689, 0.015], ["O", 0.2301, 0.3224, 0.1898], ["O", 0.5872, 0.4815, 0.6737], ["O", 0.2511, 0.4249, 0.3847], ["Zn", 0.0621, 0.5882, 0.9109]]}, "structure_after_r2scan": {"lattice_angstrom": [[12.225, -0.143, -0.16], [-0.143, 12.018, -0.148], [-0.16, -0.148, 12.42]], "sites_fractional": [["O", 0.0418, 0.509, 0.3503], ["O", 0.536, 0.0663, 0.8203], ["O", 0.2587, 0.4571, 0.9133], ["O", 0.1463, 0.7111, 0.0077], ["Ge", 0.451, 0.0171, 0.709], ["O", 0.3873, 0.0955, 0.0086], ["Ge", 0.5129, 0.3468, 0.6845], ["O", 0.0126, 0.7082, 0.4535], ["Ge", 0.2751, 0.0325, 0.0734], ["O", 0.7479, 0.8533, 0.8143], ["O", 0.3648, 0.9328, 0.7872], ["O", 0.248, 0.4703, 0.6556], ["Zn", 0.6879, 0.8418, 0.9668], ["O", 0.7719, 0.1273, 0.8325], ["Ge", 0.8719, 0.9862, 0.0624], ["O", 0.0214, 0.4594, 0.5739], ["Ge", 0.9543, 0.4337, 0.4471], ["Ge", 0.0201, 0.7362, 0.5929], ["Ge", 0.642, 0.1724, 0.8251], ["Ge", 0.3259, 0.7659, 0.4853], ["Zn", 0.2115, 0.4013, 0.0566], ["Zn", 0.1419, 0.3469, 0.8452], ["Zn", 0.1095, 0.3638, 0.2873], ["Zn", 0.4669, 0.7078, 0.9821], ["O", 0.0782, 0.3253, 0.9889], ["Ge", 0.6173, 1.0, 0.3793], ["Zn", 0.0446, 0.1931, 0.0664], ["O", 0.8358, 0.5101, 0.4815], ["Ge", 0.1096, 0.6408, 0.3736], ["O", 0.9142, 0.6606, 0.894], ["O", 0.7055, 0.0201, 0.2716], ["Ge", 0.8668, 0.2597, 0.2548], ["O", 0.6198, 0.2284, 0.955], ["O", 0.8951, 0.1321, 0.07], ["Zn", 0.5028, 0.2411, 0.4465], ["O", 0.5826, 0.8578, 0.3609], ["Zn", 0.6457, 0.5911, 0.1308], ["Ge", 0.243, 0.1644, 0.678], ["O", 0.5089, 0.0855, 0.3826], ["O", 0.304, 0.7867, 0.6228], ["O", 0.4914, 0.5546, 0.8807], ["O", 0.1392, 0.1039, 0.3712], ["Zn", 0.844, 0.9914, 0.8156], ["Zn", 0.8414, 0.7341, 0.7782], ["O", 0.6676, 0.6368, 0.4213], ["O", 0.2353, 0.6529, 0.442], ["O", 0.727, 0.6845, 0.0323], ["O", 0.9053, 0.9313, 0.19], ["O", 0.3062, 0.0365, 0.2102], ["O", 0.429, 0.3404, 0.7968], ["O", 0.698, 0.8105, 0.5521], ["Ge", 0.2353, 0.7985, 0.936], ["Zn", 0.289, 0.3888, 0.5317], ["O", 0.6139, 0.2489, 0.7081], ["O", 0.1428, 0.0685, 0.0318], ["O", 0.5356, 0.8401, 0.9361], ["O", 0.4585, 0.7074, 0.4848], ["O", 0.1708, 0.0377, 0.6519], ["O", 0.5311, 0.22, 0.1697], ["Zn", 0.7291, 0.1618, 0.0491], ["O", 0.62, 0.3245, 0.3761], ["Zn", 0.4159, 0.5179, 0.1419], ["Ge", 0.8001, 0.5927, 0.9492], ["Zn", 0.4764, 0.2342, 0.0208], ["O", 0.0658, 0.4785, 0.797], ["Zn", 0.4327, 0.1263, 0.2497], ["O", 0.7396, 0.2586, 0.1837], ["O", 0.2579, 0.5443, 0.1411], ["Ge", 0.0154, 0.0136, 0.6462], ["O", 0.3114, 0.8779, 0.4056], ["O", 0.1151, 0.6998, 0.245], ["O", 0.5288, 0.9331, 0.6303], ["O", 0.5445, 0.7074, 0.7216], ["O", 0.3678, 0.2283, 0.3552], ["O", 0.1073, 0.6607, 0.6736], ["O", 0.0386, 0.305, 0.4187], ["Zn", 0.9521, 0.4061, 0.0529], ["O", 0.2002, 0.2409, 0.5634], ["Ge", 0.7864, 0.9326, 0.5272], ["Ge", 0.8458, 0.0004, 0.2983], ["Ge", 0.1164, 0.5127, 0.6696], ["Zn", 0.6305, 0.8492, 0.7111], ["O", 0.8628, 0.9126, 0.4099], ["O", 0.9013, 0.1351, 0.3179], ["O", 0.3802, 0.1274, 0.6532], ["Ge", 0.3971, 0.4381, 0.8971], ["Zn", 0.4543, 0.9695, 0.9343], ["O", 0.5017, 0.6414, 0.1113], ["Ge", 0.0916, 0.1835, 0.4744], ["O", 0.6647, 0.468, 0.2205], ["O", 0.4524, 0.4137, 0.2501], ["Ge", 0.1455, 0.6277, 0.1258], ["O", 0.982, 0.3095, 0.1827], ["O", 0.6948, 0.0362, 0.4974], ["O", 0.9338, 0.9258, 0.9536], ["Ge", 0.5893, 0.7513, 0.4525], ["Zn", 0.7142, 0.4659, 0.3828], ["O", 0.4428, 0.3296, 0.5622], ["Ge", 0.603, 0.333, 0.2352], ["O", 0.2129, 0.2192, 0.8002], ["O", 0.7297, 0.9849, 0.0377], ["Zn", 0.7944, 0.6544, 0.5182], ["O", 0.8528, 0.3655, 0.3521], ["O", 0.152, 0.8637, 0.8436], ["Zn", 0.2459, 0.0014, 0.3554], ["O", 0.0643, 0.8736, 0.6142], ["Zn", 0.0729, 0.9891, 0.9049], ["O", 0.0425, 0.5423, 0.0669], ["O", 0.9915, 0.1175, 0.5511], ["O", 0.4322, 0.3883, 0.0241], ["Ge", 0.5841, 0.5826, 0.7761], ["O", 0.9959, 0.0448, 0.7817], ["O", 0.2998, 0.8928, 0.0293], ["Zn", 0.4011, 0.766, 0.7464], ["Ge", 0.3309, 0.3487, 0.2924], ["O", 0.3355, 0.7162, 0.8819], ["O", 0.7208, 0.5981, 0.822], ["O", 0.8671, 0.9593, 0.64], ["Zn", 0.2156, 0.8908, 0.7008], ["O", 0.8854, 0.7148, 0.633], ["O", 0.8177, 0.464, 0.0015], ["O", 0.2286, 0.3177, 0.1893], ["O", 0.5793, 0.478, 0.678], ["O", 0.2517, 0.4198, 0.3846], ["Zn", 0.052, 0.5871, 0.9117]]}, "run_times": ["r²SCAN and HSE06 on the channel's crystal in our DFT code (8 atoms): 8 s on 16 vCPUs (Intel Xeon).", "melt, quench and vibrations of the glass with PET-MAD, 6 runs (125 atoms): 2,520 to 3,848 s each on 4 vCPUs (AMD EPYC).", "r²SCAN relaxation of the glass in our DFT code, 6 runs (125 atoms): 154 to 912 s each on 16 vCPUs (AMD EPYC, Intel Xeon).", "levels of the glass in our DFT code, once with HSE06 and twice with dielectric-dependent PBE0, 6 runs (125 atoms): 476 to 1,098 s each on 16 vCPUs (AMD EPYC, Intel Xeon).", "melt and quench of the insulator on the channel with PET-MAD, 10 runs (295 atoms): 1,031 to 1,804 s each on 16 vCPUs (AMD EPYC, Intel Xeon).", "r²SCAN relaxation of the stack in our DFT code, 10 runs (391 atoms): 221 to 898 s each on 16 vCPUs (AMD EPYC, Intel Xeon)."]}